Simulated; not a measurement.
{"series": "surface segregation, as the strain changes (dopant: P; crystal: Ge; face: (001)-2×1; cover: none; in a cell of four dimers)", "what_changes": "the strain", "about": "These values are gathered from the members' own records, and the series may have further members that aren't given here. A pair of members is compared in the methods that have both. The methods disagree on it if two put it in opposite orders, each by more than any stated margin, and it's otherwise too close to tell if one is within that margin. Signs are counted likewise. A percentage is null where the mean size is within the margin. Agreement between methods doesn't show that they're right.", "quantities": [{"quantity": "the segregation energy from a deep layer to the lowest site in the outermost layer of the atoms that it replaces, with any cover left in place, in eV", "methods_and_checks": ["Plane-wave PAW DFT on slabs in the DFT code, with no zero-point terms. The structures were relaxed with r²SCAN+rVV10, and any other method is a single point on those. This sort of step missed our check against measurements. Against 6 measured segregation enthalpies on Si(001) and Ge(001), r²SCAN+rVV10 was off by 0.29 eV on average (53% of their mean size), and too low in 4. On the same structures the error was 0.30 eV (53%) in HSE06-D3(BJ), 0.26 eV (47%) in rev-vdW-DF2, 0.28 eV (51%) in RPBE. Of 9 differences over 0.3 eV between those cases, r²SCAN+rVV10 had the right sign in 8, and was off by 0.39 eV (72%) on average. The references are all one laboratory's, from growth that may not have reached equilibrium, and no compound was checked. RPBE has no dispersion term, so can put a state that dispersion binds, as it does a large adsorbed molecule, far too high. The methods' agreement is therefore also counted without it. "], "members": [{"member": "strained by −3.0% in its plane", "note": "Its own record lists a doubt.", "r²SCAN+rVV10": -1.16, "HSE06-D3(BJ)": -1.02, "rev-vdW-DF2": -1.12, "RPBE": -1.23}, {"member": "none", "r²SCAN+rVV10": -0.83, "HSE06-D3(BJ)": -0.81, "rev-vdW-DF2": -0.58, "RPBE": -0.6}], "agreement": {"margin": 0.03, "all methods but RPBE": {"on_each_member's_sign": {"agree": 2, "disagree": 0}, "on_each_pair's_order": {"agree": 1, "disagree": 0}}, "all methods": {"on_each_member's_sign": {"agree": 2, "disagree": 0}, "on_each_pair's_order": {"agree": 1, "disagree": 0}}, "HSE06-D3(BJ) against r²SCAN+rVV10": {"on_each_member's_sign": {"agree": 2, "disagree": 0}, "on_each_pair's_order": {"agree": 1, "disagree": 0}, "mean_difference": 0.08, "mean_absolute_difference_as_percent_of_the_mean_size": 8.0, "mean_absolute_difference_in_changes_between_members_as_percent_of_their_mean_size": 36.4}, "rev-vdW-DF2 against r²SCAN+rVV10": {"on_each_member's_sign": {"agree": 2, "disagree": 0}, "on_each_pair's_order": {"agree": 1, "disagree": 0}, "mean_difference": 0.145, "mean_absolute_difference_as_percent_of_the_mean_size": 14.6, "mean_absolute_difference_in_changes_between_members_as_percent_of_their_mean_size": 63.6}, "RPBE against r²SCAN+rVV10": {"on_each_member's_sign": {"agree": 2, "disagree": 0}, "on_each_pair's_order": {"agree": 1, "disagree": 0}, "mean_difference": 0.08, "mean_absolute_difference_as_percent_of_the_mean_size": 15.1, "mean_absolute_difference_in_changes_between_members_as_percent_of_their_mean_size": 90.9}}}, {"quantity": "the segregation energy from a deep layer to the lowest site in the second outermost layer of the atoms that it replaces, with any cover left in place, in eV", "methods_and_checks": ["Plane-wave PAW DFT on slabs in the DFT code, with no zero-point terms. The structures were relaxed with r²SCAN+rVV10, and any other method is a single point on those. This sort of step missed our check against measurements. Against 6 measured segregation enthalpies on Si(001) and Ge(001), r²SCAN+rVV10 was off by 0.29 eV on average (53% of their mean size), and too low in 4. On the same structures the error was 0.30 eV (53%) in HSE06-D3(BJ), 0.26 eV (47%) in rev-vdW-DF2, 0.28 eV (51%) in RPBE. Of 9 differences over 0.3 eV between those cases, r²SCAN+rVV10 had the right sign in 8, and was off by 0.39 eV (72%) on average. The references are all one laboratory's, from growth that may not have reached equilibrium, and no compound was checked. RPBE has no dispersion term, so can put a state that dispersion binds, as it does a large adsorbed molecule, far too high. The methods' agreement is therefore also counted without it. "], "members": [{"member": "strained by −3.0% in its plane", "note": "Its own record lists a doubt.", "r²SCAN+rVV10": -0.7, "HSE06-D3(BJ)": -0.58, "rev-vdW-DF2": -0.85, "RPBE": -0.93}, {"member": "none", "r²SCAN+rVV10": -0.57, "HSE06-D3(BJ)": -0.61, "rev-vdW-DF2": -0.48, "RPBE": -0.49}], "agreement": {"margin": 0.03, "all methods but RPBE": {"on_each_member's_sign": {"agree": 2, "disagree": 0}, "on_each_pair's_order": {"agree": 0, "disagree": 0, "too_close_to_tell": 1}}, "all methods": {"on_each_member's_sign": {"agree": 2, "disagree": 0}, "on_each_pair's_order": {"agree": 0, "disagree": 0, "too_close_to_tell": 1}}, "HSE06-D3(BJ) against r²SCAN+rVV10": {"on_each_member's_sign": {"agree": 2, "disagree": 0}, "on_each_pair's_order": {"agree": 0, "disagree": 0, "too_close_to_tell": 1}, "mean_difference": 0.04, "mean_absolute_difference_as_percent_of_the_mean_size": 12.6, "mean_absolute_difference_in_changes_between_members_as_percent_of_their_mean_size": 123.1}, "rev-vdW-DF2 against r²SCAN+rVV10": {"on_each_member's_sign": {"agree": 2, "disagree": 0}, "on_each_pair's_order": {"agree": 1, "disagree": 0}, "mean_difference": -0.03, "mean_absolute_difference_as_percent_of_the_mean_size": 18.9, "mean_absolute_difference_in_changes_between_members_as_percent_of_their_mean_size": 184.6}, "RPBE against r²SCAN+rVV10": {"on_each_member's_sign": {"agree": 2, "disagree": 0}, "on_each_pair's_order": {"agree": 1, "disagree": 0}, "mean_difference": -0.075, "mean_absolute_difference_as_percent_of_the_mean_size": 24.4, "mean_absolute_difference_in_changes_between_members_as_percent_of_their_mean_size": 238.5}}}]}